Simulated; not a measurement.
{"formula": "MnPd", "space_group": "P4/mmm", "property": "pair of antisites", "of": {"defect": "Mn and Pd on each other's sites", "charge": 0}, "method": {"name": "r²SCAN supercell, relaxed in a fixed cell", "program": "dft", "known_error": "It wasn't checked against measurement; in seven tests a larger cell changed it by up to 0.34 eV, and may change it by more where the two atoms aren't neighbours or leave their sites."}, "notes": ["Two nearby atoms of unlike elements, from among Mn and Pd, were exchanged in an antiferromagnetic supercell of 64 atoms that repeats every 10.8 Å, and all atoms were relaxed in the fixed cell.", "The remaining notes are on the crystal's structure and ground state.", "r²SCAN can give a metal moments that are too large, or that the real one lacks, and can choose the wrong order.", "r²SCAN's large moments on Mn made several metals' volumes over 5% too large in our tests."], "values": {"energy_to_exchange_two_nearby_atoms_eV": 1.37}, "structure": {"cell": {"a": 2.847, "c": 3.626}, "sites": [["Mn", "1a", 0, 0, 0], ["Pd", "1d", 0.5, 0.5, 0.5]], "relaxed_in": "r²SCAN", "starting_structure": "a measured one from the Crystallography Open Database"}, "ground_state": {"method": "r²SCAN", "program": "dft", "energy_above_hull_meV_per_atom": 0, "magnetic_order": "antiferromagnetic"}, "notes_on_the_results": {"notes": ["The pair is Mn–Pd (2.71 Å), whose exchange takes 1.37 eV.", "The mean distance to the atoms that were nearest to each site goes from 2.76 to 2.76 Å with Pd on Mn's site (5 Mn and 7 Pd, which end at 2.61 to 2.80 Å) and from 2.76 to 2.75 Å with Mn on Pd's site (5 Pd and 7 Mn, which end at 2.61 to 2.82 Å).", "The exchanged atoms' moments: Mn −3.7 μB, against −4.1 on its own site. Each is counted in a sphere whose size follows the atom's shortest bond, so part of a change can come from that. It has a net moment of 1.29 μB.", "The final run's finer k-points raised the swap's energy by 0.13 eV, which is included. A learned potential (PET-OMat) gave DFT its first guess, and found no other low minimum by pushing the atoms around this pair, leaving aside any in which it goes back."]}, "run_times": {"this_property": ["The learned potential PET-OMat, relaxations of a supercell with an antisite pair (64 atoms, 1 defect position): 34 s on 16 vCPUs (AMD EPYC).", "r²SCAN relaxation in a fixed cell, 2 runs (64 atoms, 16 k-points, spin-polarised, 4 steps): 2.6 to 3.3 min each on 16 vCPUs (AMD EPYC).", "r²SCAN single point, 4 runs (64 atoms, spin-polarised): from 94 s (16 k-points) to 10 min (144 k-points) on 16 vCPUs (AMD EPYC), summing to 15 min.", "r²SCAN single point, 2 runs (4 atoms, spin-polarised): 7 s (256 k-points) and 19 s (2,304 k-points) on 4 vCPUs (AMD EPYC).", "Together these used 5.9 vCPU-hours.", "Its runs, timed or not, include those on the perfect crystal."]}}